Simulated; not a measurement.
{"formula": "Tl2CuNiF6", "space_group": "P4/mmm", "property": "magnetic ground state among collinear orders", "method": {"name": "r²SCAN+U (U = 2.4 eV on Ni)", "program": "dft", "known_error": "On oxides and halides with a U in our tests, it told rightly whether a magnet has a net moment or is an antiferromagnet in 158 of 184, missed measured ordered moments by 0.3 μB on average, and gave an order to 10 of 11 that really have none. Its competing phases and elements may have used any of our builds. Put on one zero, their energies agreed within 0.13 meV per atom in nine of ten, but about one magnetic run in fifty ended in another state."}, "notes": ["The moments are spins alone, and a site's is that within a sphere whose radius is about 0.4 of its atom's shortest bond.", "The values with spin–orbit coupling rest on a further run, with no atom moved and the spins started along c. All the others leave it out."], "caution": "Some of these results are doubtful; see the notes after them.", "values": {"magnetic_order": "antiferromagnetic", "kind_of_order_is_decided_in_this_method": false, "net_moment_μB_per_formula_unit": 0.0, "site_moments_μB": {"Cu": [0.73, -0.73], "Ni": [1.73, -1.73]}, "with_spin_orbit": {"sizes_of_spin_moments_μB": {"Cu": 0.73, "Ni": 1.73}}, "without_it_on_the_same_k_points": {"sizes_of_spin_moments_μB": {"Cu": 0.73, "Ni": 1.73}}, "list_of_orders": [{"order": "the ground state's order (spins opposed in all of the Cu–Cu pairs at 4.00 Å, all of the Ni–Ni pairs at 4.00 Å and none of the Cu–Ni pairs at 4.31 Å)", "energy_meV_per_magnetic_atom": -54}, {"order": "spins opposed in all of the Cu–Cu pairs at 4.00 Å, all of the Ni–Ni pairs at 4.00 Å and all of the Cu–Ni pairs at 4.31 Å", "energy_meV_per_magnetic_atom": -48}, {"order": "spins opposed in half of the Cu–Cu pairs at 4.00 Å, half of the Ni–Ni pairs at 4.00 Å and none of the Cu–Ni pairs at 4.31 Å", "energy_meV_per_magnetic_atom": -28}, {"order": "Cu opposed to Ni (spins opposed in none of the Cu–Cu pairs at 4.00 Å, none of the Ni–Ni pairs at 4.00 Å and all of the Cu–Ni pairs at 4.31 Å)", "energy_meV_per_magnetic_atom": -11.5}, {"order": "parallel spins", "energy_meV_per_magnetic_atom": 0}]}, "structure": {"cell": {"a": 4.001, "c": 8.611}, "sites": [["Tl", "2g", 0, 0, 0.2579], ["Cu", "1c", 0.5, 0.5, 0], ["Ni", "1d", 0.5, 0.5, 0.5], ["F", "2e", 0, 0.5, 0.5], ["F", "2f", 0, 0.5, 0], ["F", "2h", 0.5, 0.5, 0.2623]], "relaxed_in": "r²SCAN+U (U = 2.4 eV on Ni)", "starting_structure": "a calculated one, made by putting other elements into a structure from the Materials Project or the Crystallography Open Database and relaxing it with the learned potential PET-OMat"}, "ground_state": {"method": "r²SCAN+U", "program": "dft", "energy_above_hull_meV_per_atom": 27}, "notes_on_the_results": {"notes": ["By their coarse meshes of k-points, the list's energies can be several meV off.", "The magnetic order is undecided, since a last start reached a state below the one that is given, and no other orders were tried there. Spins are opposed in all of the Cu–Cu pairs at 4.00 Å and in all of the Ni–Ni pairs at 4.00 Å. The spins form alternating (110) layers, 2.8 Å apart. The pairs that F bridges at over 140° are Cu–F–Cu at 4.00 Å (180°), all opposed; Ni–F–Ni at 4.00 Å (180°), all opposed; and Cu–F–Ni at 4.31 Å (180°), all parallel.", "This is the lowest state, but for one that is told of below, found from 18 collinear starts. The list's distances and energies, per Cu or Ni atom, are from rougher runs with fewer k-points, on one structure close to the final one. With the two compared states relaxed and with the full k-points, this state lies 34 meV per Cu or Ni atom below parallel spins. The gap depends on the order: in r²SCAN+U and on the same k-points, another state, with a net moment of 1.0 μB per formula unit, has no gap. The list leaves out further states, from −2.6 up. In the list, the states at −28, −11.5 and 0 are metals.", "Relaxed from bonds that are long and short in turn from ion to ion, which the starting structure's symmetry forbids, the crystal reaches a state with opposed spins that lies 70 meV per Cu or Ni atom below the state that is given, with a gap of about 1.3 eV. That shifts atoms by up to 0.19 Å, and the gain includes any tilts or other moves that come with it. So it would distort, and the values are the undistorted crystal's.", "The electrons with a U may settle in several states, and this is the lowest that a search found in this cell.", "The crystal has moments on Cu, which has no U, and in our tests on such compounds the gap in r²SCAN+U was typically a third of HSE06's."]}}